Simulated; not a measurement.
{"compound": "Ir(C11H18P)(CO)", "formula": "C12H18IrOP", "g_per_mol": 401.5, "ligands_with_charges_guessed_from_their_bond_lengths": {"C11H18P": "CCP(CC)CCc1cc[cH-]c1, bound by 5 C and 1 P in the start", "CO": "[C-]#[O+], bound by 1 C in the start"}, "crystal": "This packing is hypothetical. The start is the measured structure of Rh(C11H18P)(CO) (at 293 K, McConnell et al., 2003, doi:10.1039/b211287f; COD 7012482), with its Rh replaced by Ir. A real crystal of the compound, if there is one, may pack or join in another way, which would probably make it less volatile. As it's used here, it's in Pna2_1 and is made of molecules, with 4 C12H18IrOP in a primitive cell.", "method": "Plane-wave PAW DFT in VASP 6.6.1, at 520 eV, without spin–orbit coupling. rev-vdW-DF2 relaxed the crystal, with its cell and in its starting symmetry unless a mode at Γ proved clearly unstable, and the free molecule. r²SCAN-D4, r²SCAN+rVV10 and, in all but the dearest crystals, PBE0-D4 are single points on those structures. The compound is taken to stay this crystal and to evaporate whole: melting, other crystal forms, the loss of a ligand and decomposition weren't calculated, so a value doesn't show that it can be sublimed. Each molecule is in a cube that keeps it over 9 Å from its images, with a dipole correction. The crystal's k-mesh is 2×2×2 for its energies, in a primitive cell of 9.9×10.9×11.4 Å, and repeats over at least 10.5 Å for its relaxation. PBE0's exact exchange is cut off at 7 Å in both phases. No larger or smaller molecule was tried in the vapour. Its vibrations weren't calculated, so it has no vapour pressure, and the crystal's stability is untested.", "known_errors": ["In a check against measurements, rev-vdW-DF2 met our marks for enthalpies and temperatures, but missed our mark for changes between like compounds. They're mostly halides, carbonyls, cyclopentadienyls and β-diketonates, with no amide or alkoxide. Some vibrations, single points and gases' shapes were redone after its first scores.", "On 69 measured crystals the enthalpy's mean error was 13% in rev-vdW-DF2, 13% in r²SCAN-D4, 19% in r²SCAN+rVV10 and 11% in PBE0-D4, with biases of +8%, +3%, +17% and +3%. Part of that is the measurements', as two of one compound differ by 13% on average, in the 39 that have several. In rev-vdW-DF2 the change between 92 like pairs was off by 14 kJ/mol (81% of its mean size), with the right sign in 40 of the 53 changes of 10 kJ/mol or more.", "On 29, the kelvins at which a measured pressure is reached were off by 8%, 12%, 8% and 12%, in that order of methods, and the pressures by a mean 1.0, 1.6, 1.0 and 1.7 powers of ten. For the 16 metal-organics, hypothetical packings included, log10 of the calculated pressure over the measured one averaged +1.2, +1.9, +0.1 and +2.4, and 9 M(acac)3's entropies of sublimation were 12 to 20% too high, which r²SCAN+rVV10's high enthalpies offset.", "Hypothetical packings were off by 24% in 25 enthalpies and 15% in 6 temperatures, in rev-vdW-DF2. The worst temperature, ZrBr4's, was off by -44%.", "A second DFT program, our DFT code, repeated 44 early crystals' static energies on the same structures. It differed by a mean 1.5% in r²SCAN+rVV10, but was always lower in rev-vdW-DF2: by 4 to 7% for compounds with carbon, and by up to 18% for halides.", "In small crystals, 680 eV (six tested) or finer grids (five) moved the static energies by 0.6% at most. Another 3 Å on the least vacuum and the mesh's least repeat (eleven) moved them by up to 0.3%, or 2% in SbI3. A larger cell for the vibrations moved six crystals' entropies by up to 1.6%, and their lowest optical modes by up to 7%, but in 39 whose first cell had forces of over 0.04 eV/Å it moved the entropy by up to 6%, and in 17 of those a low mode by 10 to 58%. ", "For a random 30 early molecules of over 35 atoms, a longer search of the gas's shapes, from another seed, gained at most 0.6 kJ/mol (0.3% of the static energy). "], "spin": {"net_unpaired_electrons": "0", "about": "No other spin of the crystal's own molecule was calculated."}, "sublimation": [{"change": "Ir(C11H18P)(CO), crystal → Ir(C11H18P)(CO), gas", "static_energy_kJ_per_mol": {"rev-vdW-DF2": 120.5, "r²SCAN-D4": 113.8, "r²SCAN+rVV10": 126.2, "PBE0-D4": 111.9, "range": "14.3 kJ/mol, 12% of their mean size"}, "enthalpy_at_298_K_kJ_per_mol_guessed_as_2RT_less": {"rev-vdW-DF2": 115.5, "r²SCAN-D4": 108.9, "r²SCAN+rVV10": 121.2, "PBE0-D4": 106.9, "range": "14.3 kJ/mol, 13% of their mean size"}}], "parts_of_the_first_static_energy_kJ_per_mol": {"parting_the_rigid_molecules_in_rev-vdW-DF2": 130.0, "their_relaxing_in_the_gas_in_rev-vdW-DF2": -9.5, "the_D4_term_of_r²SCAN-D4": 65.3, "the_D4_term_of_PBE0-D4": 108.0}, "in_rev-vdW-DF2": {"mean_bonds_Å": {"relaxed_crystal": {"Ir–C": 2.223, "Ir–P": 2.237}, "gas": {"Ir–C": 2.218, "Ir–P": 2.216}}, "crystal": {"density_g_per_cm3": 2.156, "short_contacts_between_molecules_Å": {"C···H": 2.57, "H···H": 2.16, "C···C": 3.36, "Ir···C": 4.22}, "space_group": "Pna2_1", "hall_symbol": "P 2c -2n", "cell_Å_and_degrees": [11.417, 9.899, 10.943, 90.0, 90.0, 90.0], "fractional_sites": "Ir 0.0336 0.0695 0.3992; P 0.2205 0.0135 0.3643; O 0.1036 0.3608 0.4318; C 0.0716 0.2471 0.4195; C 0.3269 0.1245 0.5717; C 0.4153 0.0440 0.2034; C 0.1161 0.7640 0.3814; C 0.3195 0.9959 0.4957; C 0.3049 0.1124 0.2528; C 0.2096 0.8390 0.3061; C 0.8541 0.9892 0.3299; C 0.8551 0.9808 0.4615; C 0.9446 0.9044 0.2837; C 0.9452 0.8885 0.4974; C 0.0045 0.8456 0.3878; H 0.3856 0.1098 0.6503; H 0.2395 0.1527 0.6058; H 0.3617 0.2098 0.5181; H 0.4620 0.1131 0.1411; H 0.4768 0.0186 0.2773; H 0.3949 0.9518 0.1513; H 0.1002 0.6632 0.3414; H 0.1485 0.7459 0.4750; H 0.2851 0.9111 0.5508; H 0.4066 0.9650 0.4615; H 0.2432 0.1377 0.1787; H 0.3271 0.2085 0.2988; H 0.1817 0.8463 0.2098; H 0.2951 0.7872 0.3083; H 0.7920 0.0477 0.2761; H 0.7937 0.0330 0.5209; H 0.9653 0.8886 0.1873; H 0.9684 0.8607 0.5908"}, "gas": {"Ir(C11H18P)(CO)": {"search": "The learned potential OrbMol-v2 relaxed 32 shaken starts, with any groups turned, and no other isomer tried. DFT relaxed the shape that it has in the crystal's start, and the potential's lowest. The second ended lower, by 3.1 kJ/mol.", "ligand_atoms_at_bonding_distance": "Ir has 6 C and 1 P", "dipole_D": 5.06, "structure_Å": "Ir -0.163 0.227 0.535; P 0.324 -0.972 -1.264; O -0.741 -2.255 2.148; C -0.527 -1.255 1.555; C -1.957 -2.618 -1.485; C 2.784 -2.059 -0.400; C 0.417 1.632 -2.247; C -1.052 -1.670 -2.273; C 1.506 -2.378 -1.176; C 1.119 0.268 -2.398; C 0.531 2.234 1.479; C -0.888 2.310 1.227; C 1.196 2.063 0.234; C -1.101 2.207 -0.180; C 0.183 1.984 -0.796; H -2.789 -2.971 -2.112; H -2.374 -2.107 -0.605; H -1.410 -3.505 -1.129; H 3.417 -2.955 -0.314; H 3.379 -1.278 -0.897; H 2.540 -1.701 0.611; H 1.018 2.413 -2.745; H -0.558 1.609 -2.763; H -1.632 -0.805 -2.636; H -0.614 -2.169 -3.157; H 0.961 -3.202 -0.686; H 1.727 -2.704 -2.209; H 2.170 0.349 -2.077; H 1.119 -0.086 -3.444; H 1.007 2.310 2.453; H -1.657 2.457 1.981; H 2.270 1.983 0.084; H -2.055 2.249 -0.699"}}}, "run_times": ["r²SCAN single point on a molecule, to choose its spin, in VASP (33 atoms): 63 s on 16 vCPUs (AMD EPYC).", "rev-vdW-DF2 relaxation of a crystal and its cell in VASP (132 atoms): 1,338 s on 16 vCPUs (Intel Xeon).", "single points on a crystal, up to r²SCAN+rVV10, in VASP (132 atoms): 360 s on 16 vCPUs (AMD EPYC).", "single points on a crystal, up to PBE0, in VASP (132 atoms): 3,186 s on 16 vCPUs (AMD EPYC).", "rev-vdW-DF2 single point on a molecule in its crystal's shape, in VASP (33 atoms): 180 s on 16 vCPUs (AMD EPYC).", "a search of a molecule's shapes, with the learned potential OrbMol-v2 (33 atoms): 102 s on 8 vCPUs (Intel Xeon).", "rev-vdW-DF2 relaxation of a molecule in VASP, 2 runs (33 atoms): 887 to 962 s each on 16 vCPUs (AMD EPYC).", "single points on a molecule, up to r²SCAN+rVV10, in VASP (33 atoms): 247 s on 16 vCPUs (AMD EPYC).", "single points on a molecule, up to PBE0, in VASP (33 atoms): 217 s on 16 vCPUs (AMD EPYC)."]}